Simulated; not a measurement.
{"formula": "Hf2CTe", "space_group": "P6_3/mmc", "property": "orbital make-up of the electronic states", "method": {"name": "r²SCAN, with Löwdin's projections of the states", "program": "our DFT code", "known_error": "In our tests on 61 crystals, our DFT code and VASP agreed within 0.05 eV on a centre and 1 point on a share nine times in ten, but another choice of orbitals often changes a share by 10 to 60% of itself, and typically moves a centre by 0.1 eV, or by 0.3 for an early metal's d and 0.7 for a metal's p."}, "notes": ["Our DFT code projects the states on free atoms' orbitals, made orthogonal by Löwdin's method, and our own script averages over energy, so counts and shares are approximate.", "A shell's centre is the mean energy of the middle 80% of its filled states, over all its element's atoms, and its marks are the means around their 10% and 90% points. Its count includes its share of the bonds, so a formally empty shell has one too.", "Energies are from the Fermi level, and states are counted down to −17 eV. A shell may have gaps between its marks, so its centre is a mean and needn't be a level. Weight in a distant band can pull a mark far out, and the centre too.", "Densities of states are of both spins, and are converged to about 5%, except beside narrow peaks and in dips. Those at the Fermi level are averaged over about 0.1 eV, so beside a steep edge they take in its tail.", "The rest of the states lies in shells that aren't named, such as most elements' outer s, or in no orbital, as between the atoms. Most metals' empty p shells aren't projected on, so their neighbours' counts and shares take in part of that weight.", "These states are calculated without spin–orbit coupling, which would split Hf 5d and Te 5p."], "structure": {"cell": {"a": 3.52, "c": 13.094}, "sites": [["Hf", "4f", "1/3", "2/3", 0.5875], ["C", "2a", 0, 0, 0], ["Te", "2c", "1/3", "2/3", 0.25]], "relaxed_in": "r²SCAN", "starting_structure": "a calculated one from the Open Quantum Materials Database"}, "values": {"filled_shells": {"Hf 5d": {"electrons_per_atom": 3.0, "centre_eV": null, "lower_mark_eV": null, "upper_mark_eV": -0.8}, "C 2p": {"electrons_per_atom": 3.4, "centre_eV": -3.91, "lower_mark_eV": -5.7, "upper_mark_eV": -2.9}, "Te 5s": {"electrons_per_atom": 1.6, "centre_eV": -12.83, "lower_mark_eV": -14.1, "upper_mark_eV": -9.5}, "Te 5p": {"electrons_per_atom": 4.4, "centre_eV": -4.48, "lower_mark_eV": -6.8, "upper_mark_eV": -1.8}}, "states_at_the_fermi_level_per_eV_per_atom": 0.18, "mean_states_per_eV_per_atom_in_ranges_from_the_fermi_level": {"−1.5 to 0 eV": 0.32, "−0.3 to 0 eV": 0.17, "0 to 0.3 eV": 0.22, "0 to 1.5 eV": 0.37}, "shares_at_the_fermi_level_percent": {"Hf 5d": 84, "Te 5p": 6, "C 2p": 5, "Te 5s": 1, "the rest": 4}, "states_at_the_fermi_level_per_eV_per_atom_of_its_element": {"Hf 5d": 0.3, "C 2p": 0.039, "Te 5s": 0.006, "Te 5p": 0.044}}, "ground_state": {"method": "r²SCAN", "program": "our DFT code", "energy_above_hull_meV_per_atom": 23, "magnetic_order": "none"}, "notes_on_the_results": {"notes": ["Part of Hf 5d lies far down, among the s bands, which pull its lower mark down to −9.7 eV, and can pull its centre too, which comes out at −3.68 eV, so neither is given as a value.", "Within 1.5 eV of the Fermi level the density of states, per eV and atom and averaged over about 0.1 eV, is highest (0.53) at −1.05 eV. It stays above half of that from −1.93 to −0.68 eV, which reaches beyond those 1.5 eV. Within 1.5 eV of the Fermi level it is lowest (0.15) at −0.25 eV."]}, "run_times": {"this_property": ["Our DFT code, r²SCAN single point with density of states (8 atoms, 432 k-points, 2,205-point k-mesh for the density of states): 37 s on 4 vCPUs (AMD EPYC)."]}}